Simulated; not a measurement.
{"fragment": "AlH3(N(CH3)3)", "formula": "AlC3H12N", "covered_by": "(EtCp)*, 4 in the cell, or 2.5 a nm²", "abbreviations": {"EtCp": "ethylcyclopentadienyl, C7H9"}, "face": "RuAl(100)", "about": "Part of a network of reactions for the thermal atomic layer deposition of RuAl on itself. The slab was cut from the crystal at rev-vdW-DF2's lattice (a = 2.993 Å), and is 8.8 Å thick, with its lowest 57% of atoms held and Al outermost. In rev-vdW-DF2 it had the lowest surface energy of 8 endings of 5 low-index faces that aren't polar, each in its smallest cell, at chemical potentials midway between those of the film's equilibria with its two neighbouring solids. In rev-vdW-DF2's tests of this slab with Cl, CO and an adatom, a finer k-mesh than the energies' moved an energy of adsorption by up to 0.02 eV (0.9%), a wider cell (where the site was the same) by 0.02 eV (0.9%), and more held layers by 0.02 eV (1.2%), where the percentages are of those energies' mean size.", "method": "Plane-wave PAW DFT in our DFT code. rev-vdW-DF2 made the structures and vibrations, from starts that learned potentials proposed, and r²SCAN+rVV10, optB88-vdW and RPBE are single points on those structures. optB88-vdW is close kin to rev-vdW-DF2, so their agreement shows little. RPBE has no dispersion, so it binds large fragments too weakly, to the slab and to each other. A star marks what is adsorbed. Energies are electronic, with no zero-point energy unless they say so. PET-MAD ran with D3 dispersion. The slab is Al72Ru54, with its lowest 72 atoms held, in a cell of 1.61 nm² by 32.5 Å, with a dipole correction. Its k-mesh is 2×2 shifted for structures and 3×3 for energies, which are extrapolated from a Gaussian smearing of 0.2 eV. Each energy had a search for lower electronic states. rev-vdW-DF2's also tested for a magnet, and the other methods have spin only where it found one. In a bond or a structure the slab's atoms are marked (s) and the layer's (l), and z is from the slab's highest atom under the layer alone. Atoms count as bonded within 1.22 times the sum of their covalent radii plus 0.1 Å, and hollows of different stacking aren't told apart. Wavenumbers are with the slab held still, so by the reduced mass the stretch of a bond to one of its atoms is too low, by up to about half where that atom is much the lighter. The layer is held still too, so the stretch of a heavy atom's bond to one of its light atoms can be several times too low. The layer's copies are spectators, and whatever the equation names is added to them. Every structure has that same count, which stay whole on the slab but are arranged anew, and its energy is taken against the layer alone, as its own search arranged it, which needn't be the lowest way. What is added can squeeze the spectators into the rest of a small cell, which can cost more than on a wide face at this coverage. Only a metal atom that is added, bare or in a complex, may bond to spectators, and not if one of its ligands is their like. Any other bond to one counts as another species, and so as another step. Whether such a layer would form, or last at a process's temperature, isn't tested here.", "the_layer_alone_in_rev-vdW-DF2": {"copies_by_their_bonds": {"C to 1 Al": 4}}, "known_errors": ["Against 9 binding energies of H, O and small molecules on Ru, Rh and Ir, derived from measurements, the mean absolute error was 0.33 eV (29% of the mean size) in rev-vdW-DF2, 0.49 (43%) in r²SCAN+rVV10, 0.33 (29%) in optB88-vdW and 0.29 (25%) in RPBE. In rev-vdW-DF2, all of them were too strong. RPBE's error is mostly that of NH₃ and two alkanes, which it binds too weakly or not at all. In rev-vdW-DF2, 7 differences between them of over 0.2 eV (0.61 on average) were 25% off, and 100% had the right sign. So rev-vdW-DF2 missed our pass mark (0.2 eV and 25%, with differences under 50% off and 85% right in sign). Trends between faces are barely tested. No measured case had a halogen, a precursor or a large ligand, or was on Mo or a compound.", "In all 26 whole reactions that were checked against tabulated enthalpies (of metal halides, carbonyls and RuO₄), all four methods put the way from the gaseous precursor to the film too far uphill, by a mean 1.6 to 1.9 eV a molecule (47% to 57% of the mean size). Their spread doesn't show this error, and how it's shared among the steps is unknown.", "That check is of clean faces. Among spectators only two values were checked, water's binding among O on Ru and CO's barrier to burning among O on Rh (with 0.44 of a layer, against the measured 0.5), and the mean absolute error was 0.18 eV (20% of the mean size) in rev-vdW-DF2, 0.33 (37%) in r²SCAN+rVV10, 0.18 (21%) in optB88-vdW and 0.27 (30%) in RPBE. These are too few for a pass.", "A lower arrangement may exist. A fragment that is no step's reactant has seldom had such a start.", "Of 161 random states and tops on covered faces, a search twice as long from another seed found one lower by over 0.1 eV for 29 (18%), by 1.12 eV at most, and only a higher one for 25. It found one for 1 of the 2 that had none.", "In 14 random cases with no spin in the narrower cells, VASP's r²SCAN+rVV10 gave the saddles' heights over their two ends within 0.008 eV of this program's on average (1.0% of their mean size), and 0.04 eV at worst."], "search": "The learned potential PET-MAD relaxed 56 starts, and then 32 changes to the lowest. The starts brought the free molecule down onto the layer or into a hole in it, or took its poses from the clean face, so a lower form may lie behind a barrier. One more lay on top of the layer, with its bonds held until DFT took over. Some were set aside, as it bonded to a spectator (5 starts); two spectators came within bonding distance (1 start). Another learned potential relaxed the lowest again. DFT relaxed 6 of the proposed structures.", "reaction": "AlH3(N(CH3)3)(g) → AlH3(N(CH3)3)*", "its_energy_eV": {"covered": {"rev-vdW-DF2": -1.45, "r²SCAN+rVV10": -1.85, "optB88-vdW": -1.5, "RPBE": 0.44, "range": "2.29 eV, 175% of their mean size (0.40 eV without RPBE)", "signs": "differ, but only by RPBE's"}, "clean": {"rev-vdW-DF2": -2.11, "r²SCAN+rVV10": -2.33, "optB88-vdW": -2.07, "RPBE": -1.28}}, "rise_from_the_clean_face_eV": {"rev-vdW-DF2": 0.66, "r²SCAN+rVV10": 0.48, "optB88-vdW": 0.57, "RPBE": 1.72, "range": "1.24 eV, 145% of their mean size (0.18 eV without RPBE)", "signs": "agree"}, "in_rev-vdW-DF2": {"bonded": "Al to 4 Al and 1 Ru; H to 1 Al (×3)", "bonded_on_the_clean_face": "Al to 4 Al and 1 Ru; H to 1 Al (×3)", "bonds_to_the_slab_Å": {"Al1–Al(s)": [2.58, 2.71, 2.72, 2.95], "Al1–Ru(s)": [2.72], "H15–Al(s)": [1.83], "H16–Al(s)": [1.77], "H17–Al(s)": [1.82]}, "own_bonds_Å": {"Al1–N6": 2.33, "C2–N6": 1.48, "N6–C7": 1.48, "N6–C11": 1.48, "Al1–H15": 1.78, "Al1–H16": 1.7, "Al1–H17": 1.78}, "bader_charge_e": -0.47, "bader_charges_e": {"Al1": 1.98, "C2": 0.29, "N6": -1.06, "C7": 0.29, "C11": 0.29}, "work_function_eV": {"the_layer_alone": 3.54, "with_it": 3.11}, "wavenumbers_cm-1": "82 89 102 127 190 202 242 263 286 297 302 330 423 427 484 603 636 736 799 981 984 1036 1072 1078 1083 1108 1197 1225 1225 1233 1250 1328 1389 1393 1422 1430 1432 1434 1437 1456 1458 1466 2913 2916 2923 3006 3007 3022 3045 3063 3069", "to_the_nearest_spectators_Å": ["H10–H(l) 2.19", "Al1–H(l) 2.31", "H15–H(l) 2.47"], "structure_Å": "Al1 0.00 0.00 1.51; C2 1.35 -0.25 4.38; H3 2.11 0.41 3.95; H4 1.59 -1.29 4.15; H5 1.35 -0.12 5.48; N6 0.02 0.10 3.83; C7 -0.27 1.51 4.18; H8 -0.30 1.62 5.28; H9 0.50 2.17 3.78; H10 -1.25 1.79 3.77; C11 -1.02 -0.74 4.48; H12 -1.99 -0.56 4.00; H13 -0.76 -1.80 4.39; H14 -1.08 -0.49 5.55; H15 -1.76 -0.21 1.72; H16 -0.07 1.70 1.59; H17 1.76 -0.21 1.70; Ru(s) 0.01 -0.29 -1.20; Al(s) 0.00 1.97 -0.16; Al(s) 2.20 -0.27 -0.06; Al(s) -2.20 -0.25 -0.05; Al(s) 0.02 -2.51 -0.05; H(l) -3.06 1.49 2.57; H(l) 0.19 -2.01 2.63; H(l) -4.07 -0.81 2.31"}, "notes": ["Some of the clean face's values are from a cell of another width."], "run_times": ["a search for a fragment's layers with the learned potential PET-MAD (302 atoms): 15,722 s on 16 vCPUs (Intel Xeon).", "anneals by molecular dynamics, and relaxations with a learned potential, and not DFT (190 atoms): 72 s on one shared H100.", "relaxations with a learned potential, and not DFT, 2 runs (190 to 207 atoms): 3 to 4 s each on one shared H100.", "rev-vdW-DF2 relaxation of a slab in our DFT code, 11 runs (190 to 207 atoms): 387 to 2,051 s each on 16 vCPUs (AMD EPYC, Intel Xeon).", "rev-vdW-DF2 single point on a slab in our DFT code, with a search for lower electronic states, 3 runs (190 atoms): 64 to 1,295 s each on 16 vCPUs (AMD EPYC, Intel Xeon).", "a search for a fragment's poses with the learned potential PET-MAD (143 atoms): 1,242 s on 16 vCPUs (AMD EPYC).", "a search for a fragment's poses among spectators with the learned potential PET-MAD (207 atoms): 5,946 s on 16 vCPUs (Intel Xeon).", "a run of our DFT code that needed more memory (190 atoms): 268 s on 16 vCPUs (AMD EPYC).", "rev-vdW-DF2 single point on a slab in our DFT code, with a search for lower electronic states, 3 runs (190 to 207 atoms): 210 to 222 s each on 32 vCPUs (AMD EPYC, Intel Xeon).", "r²SCAN+rVV10 single point on a slab in our DFT code, with a search for lower electronic states, 2 runs (190 atoms): 278 to 432 s each on 16 vCPUs (AMD EPYC).", "optB88-vdW single point on a slab in our DFT code, with a search for lower electronic states, 2 runs (190 atoms): 149 to 240 s each on 16 vCPUs (AMD EPYC, Intel Xeon).", "RPBE single point on a slab in our DFT code, with a search for lower electronic states, 2 runs (190 atoms): 164 to 179 s each on 16 vCPUs (AMD EPYC, Intel Xeon).", "rev-vdW-DF2 force constants of an adsorbate by finite differences in our DFT code, 3 runs (207 atoms): 1,227 to 1,506 s each on 16 vCPUs (AMD EPYC, Intel Xeon).", "r²SCAN+rVV10 single point on a slab in our DFT code, with a search for lower electronic states, 2 runs (207 atoms): 181 to 203 s each on 32 vCPUs (AMD EPYC).", "optB88-vdW single point on a slab in our DFT code, with a search for lower electronic states, 2 runs (207 atoms): 105 to 230 s each on 32 vCPUs (Intel Xeon).", "RPBE single point on a slab in our DFT code, with a search for lower electronic states, 2 runs (207 atoms): 57 to 90 s each on 32 vCPUs (AMD EPYC).", "rev-vdW-DF2 relaxation with a molecule's height held in our DFT code, with the learned potential PET-MAD choosing the steps, 2 runs (207 atoms): 487 to 1,120 s each on 16 vCPUs (AMD EPYC, Intel Xeon)."]}